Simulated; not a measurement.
{"formula": "Rb2Al2O(BO3)2", "space_group": "P2_1/c", "property": "band gap under pressure", "method": {"name": "r²SCAN, from cells of slightly less and more volume with the shape and atoms relaxed, at 0 K", "program": "dft", "known_error": "In our tests of r²SCAN on nine mostly stiff crystals without moments, the gap's dE/d ln V was on average 1.0 eV from the measured one and its dE/dP 7 meV per GPa, though a soft crystal's error per GPa can be many times that."}, "notes": ["The remaining notes are on the crystal's structure and ground state.", "The gap in r²SCAN is typically 20 to 30% too narrow, by our tests."], "values": {"gap_slope_with_pressure_meV_per_GPa": 163, "gap_slope_with_log_volume_eV": -5.94, "least_direct_gap_slope_with_log_volume_eV": -6.03, "hydrostatic_bulk_modulus_GPa": 36.5}, "structure": {"cell": {"a": 8.862, "b": 7.586, "c": 11.869, "beta": 103.67}, "sites": [["Rb", "4e", 0.0329, 0.1407, 0.1255], ["Rb", "4e", 0.454, 0.6322, 0.8529], ["Al", "4e", 0.1858, 0.5819, 0.1347], ["Al", "4e", 0.3427, 0.1242, 0.8787], ["B", "4e", 0.1564, 0.0869, 0.4104], ["B", "4e", 0.3163, 0.615, 0.5625], ["O", "4e", 0.0066, 0.0366, 0.3615], ["O", "4e", 0.1999, 0.6912, 0.6051], ["O", "4e", 0.2323, 0.038, 0.5201], ["O", "4e", 0.2359, 0.1804, 0.3436], ["O", "4e", 0.2799, 0.0339, 0.9966], ["O", "4e", 0.3105, 0.521, 0.2636], ["O", "4e", 0.4613, 0.689, 0.5862]], "relaxed_in": "r²SCAN", "starting_structure": "a measured one from the Crystallography Open Database"}, "ground_state": {"method": "r²SCAN", "program": "dft", "energy_above_hull_meV_per_atom": 0, "band_gap_eV": 4.92, "magnetic_order": "none"}, "notes_on_the_results": {"notes": ["With 2% less and more volume (steps of 0.02 in ln V), and the shape and atoms relaxed, the pressure changes by +0.75 and −0.71 GPa, which is a bulk modulus of 36.5 GPa. Each 1% of volume changes a by 0.40%, b by 0.13% and c by 0.61%, and the angles too.", "The r²SCAN gap changes by +121 meV when squeezed and by −117 meV when stretched, so dE/d ln V is −5.94 eV and dE/dP is 162.9 meV per GPa.", "The least direct gap changes by +123 meV when squeezed and by −118 meV when stretched, so its dE/d ln V is −6.03 eV and its dE/dP is 165.4 meV per GPa."]}, "run_times": {"this_property": ["r²SCAN relaxation in a fixed cell, 7 runs (52 atoms, 60 k-points): from 49 s (2 steps) to 89 s (6 steps) on 16 vCPUs (AMD EPYC), summing to 7.8 min.", "r²SCAN single point with band energies, 3 runs (52 atoms, 12 k-points): from 16 s (bands at 23 k-points) to 26 s (bands at 48 k-points) on 16 vCPUs (AMD EPYC), summing to 63 s.", "Together these used 2.4 vCPU-hours."]}}